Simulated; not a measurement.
{"formula": "Fe2InBr8", "space_group": "Cm", "property": "magnetic ordering temperature, exchange couplings and magnons", "method": {"name": "r²SCAN+U+rVV10 (U = 2.5 eV on Fe) fit to collinear orders' energies, with a classical Monte Carlo", "program": "The DFT code and UppASD 6.0.2", "known_error": "On oxides and fluorides with a U it was mostly too low, and came within a quarter of the measured ordering temperature for 7 of 9 in our first test but only 1 of 11 in a second, where it gave 0.1 to 2 times the measured one, and it was far too high for a ferromagnetic iodide."}, "notes": ["The couplings are from the energies of collinear orders, with the relaxed crystal held. 21 runs were made, in cells of up to 44 atoms. The k-meshes have 8 to 18 points.", "The magnons are from linear spin-wave theory without anisotropy.", "The Curie–Weiss temperature is much rougher than an ordering temperature, and can have the wrong sign where couplings compete.", "A coupling's neighbours are the number of such pairs that an atom of its first site has, on average.", "With a U the couplings and magnons may still be too strong. Classical spins order too low, which can hide that in the temperature.", "An element's sites are numbered as they come in the structure.", "The remaining notes are on the crystal's structure and ground state.", "In our tests on five chlorides and bromides, the gap in r²SCAN with a U was up to 1.5 eV too narrow.", "r²SCAN+U+rVV10 can choose the wrong magnetic order, or give one to a crystal that really has none.", "With a U, an order of the d orbitals can distort a crystal far more than it really does."], "values": {"neel_temperature_K": 28, "mean_field_temperature_K": 39, "curie_weiss_temperature_K": -17, "model_keeps_the_order": true, "magnon_bandwidth_meV": 5.4, "fastest_magnon_speed_km_per_s": 2.6, "slowest_magnon_speed_km_per_s": 1.5, "mean_spins_with_what_they_induce_μB": {"Fe1": 4.0, "Fe2": 5.0}, "chief_couplings": [{"pair": "Fe1–Fe2", "distance_Å": 4.59, "neighbours": 2, "spins": "opposed", "J_meV": -0.29}, {"pair": "Fe1–Fe2", "distance_Å": 5.0, "neighbours": 1, "spins": "parallel", "J_meV": 1.24}, {"pair": "Fe1–Fe2", "distance_Å": 6.59, "neighbours": 2, "spins": "opposed", "J_meV": -1.67}, {"pair": "Fe1–Fe2", "distance_Å": 7.11, "neighbours": 1, "spins": "parallel", "J_meV": 1.53}, {"pair": "Fe1–Fe1", "distance_Å": 6.41, "neighbours": 2, "spins": "parallel", "J_meV": 0.25}, {"pair": "Fe1–Fe1", "distance_Å": 7.86, "neighbours": 4, "spins": "opposed", "J_meV": -0.32}, {"pair": "Fe2–Fe2", "distance_Å": 6.41, "neighbours": 2, "spins": "parallel", "J_meV": 0.38}, {"pair": "Fe2–Fe2", "distance_Å": 7.75, "neighbours": 2, "spins": "parallel", "J_meV": -0.48}, {"pair": "Fe2–Fe2", "distance_Å": 7.86, "neighbours": 4, "spins": "opposed", "J_meV": -1.18}]}, "structure": {"cell": {"a": 13.669, "b": 7.749, "c": 6.413, "beta": 92.07}, "sites": [["Fe", "2a", 0, 0, 0], ["Fe", "2a", 0.3552, 0, 0.2165], ["In", "2a", 0.1756, 0, 0.6158], ["Br", "2a", 0.0093, 0, 0.3834], ["Br", "2a", 0.3566, 0, 0.8468], ["Br", "2a", 0.5154, 0, 0.3324], ["Br", "2a", 0.8362, 0, 0.8817], ["Br", "4b", 0.1035, 0.2383, 0.8565], ["Br", "4b", 0.2654, 0.2352, 0.3651]], "relaxed_in": "r²SCAN+U+rVV10 (U = 2.5 eV on Fe)", "starting_structure": "a calculated one from the Alexandria database"}, "ground_state": {"method": "r²SCAN+U+rVV10", "program": "dft", "energy_above_hull_meV_per_atom": 91, "magnetic_order": "antiferromagnetic"}, "notes_on_the_results": {"notes": ["They are fitted to E = −Σ J e·e over pairs of unit vectors, so a positive J favours parallel spins. There are 12 couplings, out to 9.2 Å, which take in those of longer bonds. Of the couplings, 3 are too small to tell from none, and taken as none. The fit has no separate term for 2 bonds within that reach, the shortest at 8.99 Å, so their couplings are either missing or taken in by others. The fit misses the energies by 0.04 meV per spin, where those energies span 8.2 meV per spin.", "All of one atom's couplings add up to: Fe1 +8.44, Fe2 +11.2 meV. In such a sum each counts as positive where it favours this order. In the model, parallel spins lie 6.9 meV per spin above this order, with the structure held.", "In the model this order is stable against every small turn, so no spiral, canting or other order lies lower.", "With the same couplings, quantum spins that all had one S would have mean-field and Curie–Weiss temperatures (S + 1)/S times as large as these classical ones. But the model's moments differ in size, and if the real spins do too, no such factor holds.", "The remaining notes are on the crystal's structure and ground state.", "The crystal's relaxation began in space group C2/m with 11 atoms in the primitive cell, and didn't keep that symmetry."]}, "run_times": {"this_property": ["r²SCAN+U+rVV10 single point, 21 runs (spin-polarised): from 13 s (44 atoms, 8 k-points) to 61 s (44 atoms, 12 k-points) on 16 vCPUs, summing to 12 min.", "UppASD, classical Heisenberg Monte Carlo temperature scan with the model's ground state and spin waves (4 spins and 26 couplings per cell, supercells of some thousands of spins): 18 s on 16 vCPUs (AMD EPYC).", "Together these used 3.2 vCPU-hours."]}}